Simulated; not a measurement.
{"formula": "VSb", "space_group": "Pmma", "property": "Bader charges", "method": {"name": "r²SCAN+rVV10, with Bader's analysis of the density", "program": "our DFT code", "known_error": "In our tests on over 100 crystals, our DFT code's and VASP's mean charges of an element differed by 0.01 e in the median, and by about 0.3 e at most, in perchlorates, where our DFT code's match a calculation with all the electrons."}, "notes": ["Sites are numbered by element in the order of the structure's list, and are given only where an element's atoms differ by 0.05 e or more.", "A Bader charge is not an oxidation state: in a salt it's usually smaller, and in an alloy it also counts how the atoms share the space.", "Our own script averages the atoms' charges, and gives any maximum of the density on a bond between two like atoms of a non-metal or metalloid to those atoms.", "Electrons between the atoms, as in an electride, count as an atom's unless the density has a maximum there.", "The values leave out spin–orbit coupling."], "caution": "The crystal's structure or ground state is in some doubt; see the notes after the results.", "values": {"mean_charges_e": {"V": 0.54, "Sb": -0.54}, "charges_of_unlike_sites_e": {"V1": 0.51, "V2": 0.57, "Sb1": -0.42, "Sb2": -0.65}, "mean_basin_volumes_Å3": {"V": 12.2, "Sb": 28.0}}, "structure": {"cell": {"a": 5.198, "b": 4.278, "c": 7.237}, "sites": [["V", "2a", 0, 0, 0], ["V", "2f", 0.25, 0.5, 0.1311], ["Sb", "2e", 0.25, 0, 0.3588], ["Sb", "2f", 0.25, 0.5, 0.7687]], "relaxed_in": "r²SCAN+rVV10", "starting_structure": "a calculated one from the Open Quantum Materials Database"}, "ground_state": {"method": "r²SCAN+rVV10", "program": "our DFT code", "energy_above_hull_meV_per_atom": 192, "magnetic_order": "ferrimagnetic", "kind_of_order_is_decided_in_this_method": false}, "notes_on_the_results": {"notes": ["The remaining notes are on the crystal's structure and ground state.", "The crystal lies 192 meV per atom above another structure of this formula, one from the Materials Project in space group Cmcm.", "DFT often gives a metal weak moments that the real one lacks, so this one's may not be real."]}, "run_times": {"this_property": ["Our DFT code, r²SCAN+rVV10 single point with Bader charges (8 atoms, 576 k-points, spin-polarised): 54 s on 16 vCPUs (Intel Xeon)."]}}